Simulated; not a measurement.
{"formula": "Rb2PtBr6", "space_group": "Fm-3m", "property": "band gap", "method": {"name": "HSE06, without phonons or spin–orbit coupling, but for the values that name the coupling", "program": "dft", "known_error": "In our tests on nine compounds of Pd, Pt or Ir without moments, none an oxide, fluoride or chloride, HSE06 missed the measured gap by 0.3 eV on average, either way."}, "notes": ["The change that spin–orbit coupling makes to the gap is from HSE06 made self-consistent with it."], "structure": {"cell": {"a": 10.348}, "sites": [["Rb", "8c", 0.25, 0.25, 0.25], ["Pt", "4a", 0, 0, 0], ["Br", "24e", 0.2399, 0, 0]], "relaxed_in": "r²SCAN+rVV10", "starting_structure": "a calculated one, made by putting other elements into a structure from the Materials Project or the Crystallography Open Database and relaxing it with the learned potential PET-OMat"}, "values": {"band_gap_eV": 2.08, "gap_type": "indirect, but nearly direct", "valence_top_at": "Γ", "conduction_bottom_at": "X", "least_direct_gap_eV": 2.11, "least_direct_gap_at": "X", "band_gap_with_spin_orbit_eV": 2.03, "gap_type_with_spin_orbit": "indirect", "least_direct_gap_with_spin_orbit_eV": 2.14}, "ground_state": {"method": "r²SCAN+rVV10", "program": "dft", "energy_above_hull_meV_per_atom": 0, "band_gap_eV": 1.3, "band_gap_with_spin_orbit_eV": 1.25, "magnetic_order": "none"}, "run_times": {"this_property": ["HSE06 single point, 2 runs (9 atoms): 5 s (16 k-points) and 9 s (4×4×4 k-mesh) on 16 vCPUs.", "HSE06+SOC single point (9 atoms, 16 k-points): 47 s on 16 vCPUs (Intel Xeon).", "Together these used 16 vCPU-minutes."]}}